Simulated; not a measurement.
{"formula": "Ca3AuIn3Sn2", "space_group": "P-62m", "property": "optical response and colour of a metal", "method": {"name": "r²SCAN", "program": "dft", "known_error": "In our tests on 21 metals, its reflectance near 633 nm missed the measured one by 4 percentage points in the median, but by 19 to 28 in copper, TiN and AuAl₂, and in an earlier test by 38 in VN."}, "notes": ["The spectrum is that of independent particles, without local fields or spin–orbit coupling. The free electrons' damping isn't calculated, but taken as 0.1 eV. The transitions between bands are smeared by 0.1 eV, and their lifetimes, which would smooth peaks and dips, are left out.", "A reflectance is a flat surface's at normal incidence, and the colour is that of its mirror reflection in daylight. They and ε are means over polarisations. The film is free-standing and has that mean ε, and the sunlight is AM1.5G. The sphere is far smaller than the wavelength, and a value for a range is a mean over photon energy. The dip is the lowest clear local minimum from 390 to 750 nm, and its place is only rough.", "The lowest plasmon is taken as the first energy at which ε₁ rises through zero with an ε₂ under 2, or under 5 if that zero is sharp. The strongest peak of energy loss can lie far higher. Over 8 eV ε₁ often grazes zero, so the plasmon can be many eV wide, and another zero could have counted. Its energy hasn't been tested against measurement."], "values": {"unscreened_plasma_energy_of_free_electrons_eV": 2.95, "least_unscreened_plasma_energy_over_polarisations_eV": 2.82, "polarisation_of_plasmon_and_onset": "along c", "lowest_plasmon_eV": 11.67, "interband_onset_eV": null, "reflectance_percent": {"450 nm": 53, "550 nm": 63, "633 nm": 63, "650 nm": 63}, "permittivity_at_633_nm": {"ε1": -3.3, "ε2": 32}, "dip_in_reflectance": {"wavelength_nm": 450, "reflectance_percent": 53}, "interband_ε2": {"0.5 eV": 9.5, "0.75 eV": 11, "1 eV": 33, "1.25 eV": 53, "1.5 eV": 32, "2 eV": 31, "3 eV": 14, "5 eV": 4.6}, "plasmonic_quality_−ε1/ε2_at_633_nm": 0.1, "colour_CIELAB": {"L*": 83, "a*": -3, "b*": 7, "C*": 7}, "sunlight_absorbed_by_an_opaque_piece_percent": 40, "daylight_through_a_10_nm_film_percent": 16, "width_of_hyperbolic_range_eV": 0.0, "absorption_of_a_small_sphere_in_water_um2_per_um3": {"400 to 700 nm": 14, "700 to 1350 nm": 3.3}, "mean_interband_ε2_from_800_to_2500_nm": 30}, "structure": {"cell": {"a": 7.665, "c": 4.587}, "sites": [["Ca", "3f", 0.4062, 0, 0], ["Au", "1a", 0, 0, 0], ["In", "3g", 0.761, 0, 0.5], ["Sn", "2d", "1/3", "2/3", 0.5]], "relaxed_in": "r²SCAN", "starting_structure": "a guess, made by putting other elements into a known structure and scaling its cell"}, "ground_state": {"method": "r²SCAN", "program": "dft", "energy_above_hull_meV_per_atom": 0, "magnetic_order": "none"}, "notes_on_the_results": {"notes": ["The free electrons' plasma energy is 2.95 eV (2.8 across c and 3.2 along c). The plasmon is given for light polarised along c, where the crystal conducts best. That polarisation's ε₁ first rises through zero at 0.57 eV, but with an ε₂ of 15 that is too damped to count as a plasmon. The lowest zero that is sharp, or has little loss, is the plasmon at 11.67 eV.", "Up to 8 eV, the mean ε₂ of the transitions between bands has a local peak of 53 at 1.2 eV. For light polarised along c, the ε₂ of the transitions between bands is already over 1 at 0.3 eV, the lowest energy that is looked at, so no onset is given. A clear window, in which it stays under 1 just above the plasmon, is looked for only where the plasmon lies under 5 eV.", "Between 0.5 and 5 eV, a small sphere of it in water absorbs with its most prominent peak at 2.63 eV, where its cross-section for each volume is 22 μm² per μm³ and ε is −1.4 + 6.3i for the polarisation that absorbs most. By 5 eV that cross-section has risen further, to 123. The sphere's plasmon needs ε₁ near −3.5 and a small ε₂.", "From 2.69 eV to 3.26 eV, ε₁ is negative for one polarisation and positive for another, and that is the widest of several such stretches. But to count as hyperbolic it has to be larger in size than ε₂ in both, and no such range is 0.05 eV wide. Within that stretch it comes nearest at 2.92 eV, where ε is −11 + 15i across c and 6.3 + 9.0i along c."]}, "run_times": {"this_property": ["r²SCAN single point with independent-particle optics (9 atoms, 360 k-points, 139 bands, k·p interpolation between the k-points): 1.9 min on 4 vCPUs (Intel Xeon)."]}}